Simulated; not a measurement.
{"material": "P6₃/mmc Ti(10-10) on Fm-3m ZrN(100)", "family": "joints between two conductors", "design": {"substrate": "ZrN", "film": "Ti", "fit": 1}, "method": "One abrupt interface between two stoichiometric slabs in vacuum, at 0 K, with the film strained to the substrate. Indices are on the axes of each space group's standard setting. Each crystal was relaxed beforehand in r²SCAN+rVV10 in VASP. The learned potential PET-MAD ranked its faces and endings, and with D3 chose the arrangement, and but for magnetic metals and some other magnets set the film's thinning and inner displacements and each slab's far face, which DFT holds as they are. r²SCAN+rVV10 in our DFT code (PAW, 480 eV, dipole correction) relaxed up to 6 Å on each side of the interface, and the same atoms of each slab alone, for up to three pairs of endings. The values are those of the pair with the highest work of separation less the cost of its two cuts, which is the potential's less what the bare slabs gain in DFT.", "check_against_measurements": {"summary": "The works were compared with published values for 30 pairs. The 6 pairs of solid elements, whose values rest on estimated surface energies, were 0.27 J/m² off (root mean square), but the 24 of a metal on a carbide, nitride or boride, mostly measured as liquid drops and then raised by 28% (the median by which the solid metals' calculated surface energies exceed their liquids' measured surface tensions), were 1.3 J/m² too high on average, and their differences hardly beat predicting none (1.15 against 1.26 J/m²). The work functions of 41 faces, nearly all of elements, were 0.31 eV off, and 0.11 eV too low on average. Works between other compounds, and the distance, are unchecked. About a fifth of the library was added after this comparison: most of its magnets, ordered alloys and semimetals, every crystal of over 24 atoms, and those with Pr, Nd or a noble gas.", "properties": {"work of separation": {"bar": "missed, with an error in a change of 1.18 J/m², against a bar of 0.45 and 1.44 for predicting no change", "least_change_taken_as_resolved": "1.45 J/m²"}, "contact potential": {"bar": "missed, with an error in a change of 0.41 eV, against a bar of 0.30 and 0.82 for predicting no change", "least_change_taken_as_resolved": "0.45 eV"}}}, "warnings": ["Nothing tests how far the two crystals would react in time, or whether this interface could be grown. Other faces, endings or oxygen contents can give very different values."], "caution": "Some of these results are doubtful; see the notes after them.", "substrate": {"formula": "ZrN", "space_group": "Fm-3m", "lattice_lengths_A": [4.58, 4.58, 4.58], "face": "(100)", "cells_in_the_ending": 1, "outer_planes_before_relaxing": "ZrN, ZrN at 2.3 Å", "on_the_relaxed_bare_face": "each element's outermost atom lies at a depth of 0.0 Å for N and 0.2 Å for Zr", "bare_work_function_eV": 2.15}, "film": {"formula": "Ti", "space_group": "P6_3/mmc", "lattice_lengths_A": [2.93, 2.93, 4.638], "face": "(10-10)", "cells_in_the_ending": 1, "outer_planes_before_relaxing": "Ti, Ti at 0.8 Å, Ti at 2.5 Å", "note": "The lattice lengths are the unstrained crystal's, and the bare levels the strained film's.", "bare_work_function_eV": 4.03}, "fit": "3 cells of Ti(10-10) on 4 of ZrN(100), with [0001] along [001], in 42.0 Å² and 78 atoms; the film is strained by +4.2% and −1.2% in the plane and −1.8% along its normal", "values": {"work_of_separation_J_per_m2": 3.42, "shortest_distance_across_A": 2.12, "contact_potential_eV": 1.89}, "standard_errors": {}, "definitions": {"work_of_separation_J_per_m2": "The energy to part the interface into two relaxed slabs, with the film still strained.", "shortest_distance_across_A": "The shortest distance between an atom of the substrate and one of the film.", "contact_potential_eV": "The film's work function less the substrate's, on the bare faces that join."}, "search": ["the learned potential PET-MAD, with D3's dispersion, relaxed 32 placings, and has a work of separation of 3.47 J/m² for this one", "ZrN ends, before relaxing and in one cell of its face, in ZrN, ZrN at 2.3 Å", "Ti ends, before relaxing and in one cell of its face, in Ti, Ti at 0.8 Å, Ti at 2.5 Å"], "other_endings": [], "bonding": "shortest distance across 2.12 Å (Ti–N, the film's atom first); contacts within 1.17 times their covalent radii and 0.7 Å of both atoms' shortest: Ti–N 9.5 per nm² at 2.12–2.23 Å, Ti–Zr 9.5 per nm² at 2.80–3.02 Å", "structure": {"cell_A": [[3.239, 3.239, 0.0], [-6.477, 6.477, 0.0], [0.0, 0.0, 38.4]], "symbols": "Zr N Zr N Zr N Zr N Zr N Zr N Zr N Zr N Zr N Zr N Zr N Zr N Zr N Zr N Zr N Zr N Zr N Zr N Zr N Zr N Zr N Zr N Zr N Zr N Ti Ti Ti Ti Ti Ti Ti Ti Ti Ti Ti Ti Ti Ti Ti Ti Ti Ti Ti Ti Ti Ti Ti Ti Ti Ti Ti Ti Ti Ti", "substrate_atoms": 48, "positions_from_the_learned_potential_A": [[-1.62, 4.86, 7.41], [-3.23, 6.48, 7.21], [-0.0, 6.48, 9.6], [-1.62, 4.86, 9.57], [-1.62, 4.86, 11.87], [-0.0, 3.24, 11.87], [-3.24, 3.24, 14.16], [-1.62, 4.86, 14.16], [-1.61, 4.85, 16.46], [-3.24, 3.24, 16.44], [-3.26, 3.26, 18.68], [-1.62, 4.86, 18.73], [-4.86, 4.86, 7.41], [-6.47, 6.48, 7.21], [-3.24, 6.48, 9.6], [-4.86, 4.86, 9.57], [-1.62, 8.1, 11.87], [-0.0, 6.48, 11.87], [-3.24, 6.48, 14.16], [-1.62, 8.1, 14.16], [-1.63, 8.1, 16.45], [-3.24, 6.48, 16.43], [-3.22, 6.46, 18.67], [-1.62, 8.09, 18.71], [-4.86, 8.1, 7.41], [0.0, 3.24, 7.21], [-3.24, 9.71, 9.6], [-4.86, 8.1, 9.57], [1.62, 1.62, 11.87], [-3.24, 6.48, 11.87], [0.0, 0.0, 14.16], [1.62, 1.62, 14.16], [1.61, 1.62, 16.48], [-0.0, 0.0, 16.5], [-3.24, 9.71, 18.84], [-4.84, 8.07, 18.77], [-1.62, 1.62, 7.41], [-3.23, 3.24, 7.21], [-0.0, 3.24, 9.6], [-1.62, 1.62, 9.57], [1.62, 4.86, 11.87], [3.24, 3.24, 11.87], [0.0, 3.24, 14.16], [1.62, 4.86, 14.16], [1.62, 4.85, 16.47], [0.01, 3.23, 16.49], [0.0, 3.24, 18.82], [-1.63, 1.64, 18.74], [0.42, 2.81, 31.19], [-0.11, 0.11, 30.48], [1.51, 1.74, 28.83], [-5.51, 5.52, 28.13], [0.43, 2.83, 26.37], [-0.11, 0.12, 25.63], [1.48, 1.82, 23.86], [-5.26, 5.46, 23.48], [0.15, 3.13, 21.85], [3.04, 3.37, 21.9], [-1.74, 4.97, 31.19], [-2.27, 2.27, 30.48], [-0.65, 3.9, 28.83], [-1.19, 1.2, 28.13], [-1.73, 4.99, 26.37], [-2.27, 2.28, 25.63], [-0.95, 4.22, 23.95], [-1.4, 1.48, 23.55], [-1.72, 4.96, 20.87], [-1.89, 1.92, 20.79], [-3.89, 7.13, 31.19], [-4.43, 4.43, 30.48], [-2.81, 6.06, 28.83], [-3.35, 3.36, 28.13], [-3.89, 7.15, 26.37], [-4.43, 4.44, 25.63], [-2.92, 6.31, 23.36], [-3.37, 3.4, 22.9], [-4.53, 7.74, 20.89], [-4.78, 4.79, 20.8]], "relaxed_positions_A": [[-1.62, 4.86, 7.41], [-3.23, 6.48, 7.21], [-0.0, 6.48, 9.6], [-1.62, 4.86, 9.57], [-1.62, 4.86, 11.87], [0.0, 3.24, 11.87], [-3.24, 3.24, 14.16], [-1.62, 4.86, 14.16], [-1.61, 4.85, 16.46], [-3.24, 3.24, 16.46], [-3.26, 3.26, 18.73], [-1.62, 4.87, 18.7], [-4.86, 4.86, 7.41], [-6.47, 6.48, 7.21], [-3.24, 6.48, 9.6], [-4.86, 4.86, 9.57], [-1.62, 8.1, 11.87], [0.0, 6.48, 11.87], [-3.24, 6.48, 14.16], [-1.62, 8.1, 14.16], [-1.63, 8.1, 16.46], [-3.24, 6.48, 16.45], [-3.22, 6.46, 18.7], [-1.63, 8.1, 18.68], [-4.86, 8.1, 7.41], [0.0, 3.24, 7.21], [-3.24, 9.71, 9.6], [-4.86, 8.1, 9.57], [1.62, 1.62, 11.87], [-3.24, 6.48, 11.87], [0.0, 0.0, 14.16], [1.62, 1.62, 14.16], [1.61, 1.62, 16.47], [-0.01, 0.0, 16.53], [-3.25, 9.72, 18.89], [-4.84, 8.06, 18.74], [-1.62, 1.62, 7.41], [-3.23, 3.24, 7.21], [-0.0, 3.24, 9.6], [-1.62, 1.62, 9.57], [1.62, 4.86, 11.87], [3.24, 3.24, 11.87], [0.0, 3.24, 14.16], [1.62, 4.86, 14.16], [1.62, 4.85, 16.48], [0.0, 3.23, 16.53], [0.0, 3.24, 18.87], [-1.63, 1.63, 18.72], [0.45, 2.88, 31.31], [-0.08, 0.18, 30.59], [1.54, 1.8, 28.95], [-5.48, 5.58, 28.24], [0.46, 2.89, 26.49], [-0.08, 0.19, 25.75], [1.54, 1.91, 23.92], [-5.03, 5.65, 23.51], [0.17, 3.11, 21.85], [3.02, 3.32, 21.9], [-1.71, 5.03, 31.31], [-2.24, 2.34, 30.59], [-0.62, 3.96, 28.95], [-1.16, 1.26, 28.24], [-1.7, 5.05, 26.49], [-2.24, 2.35, 25.75], [-0.83, 4.14, 24.09], [-1.34, 1.51, 23.54], [-1.74, 4.98, 20.88], [-1.92, 1.95, 20.81], [-3.87, 7.19, 31.31], [-4.4, 4.49, 30.59], [-2.78, 6.12, 28.95], [-3.32, 3.42, 28.24], [-3.86, 7.21, 26.49], [-4.4, 4.5, 25.75], [-2.75, 6.49, 23.54], [-3.37, 3.38, 22.96], [-4.52, 7.68, 20.92], [-4.76, 4.79, 20.79]], "largest_force_eV_per_A": 0.055}, "notes_on_the_results": {"warnings": ["In the joined cell, through much of the slab of Ti, some distances between neighbours have changed by about 0.4 Å beyond any strain, so it may no longer have the structure that is named."]}, "run_times": ["structure search with the learned potential PET-MAD and D3 (78 atoms): 100 s on 16 vCPUs (Intel Xeon).", "r²SCAN+rVV10 relaxation of a slab in our DFT code, 3 runs (30 to 78 atoms): 72 to 272 s each on 16 vCPUs (Intel Xeon).", "r²SCAN+rVV10 single point of a slab in our DFT code, 3 runs (30 to 78 atoms): 41 to 276 s each on 16 vCPUs (Intel Xeon)."]}